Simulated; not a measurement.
{"formula": "NiRuGe4", "space_group": "I4/mcm", "property": "plasma frequency and Fermi velocity", "method": {"name": "r²SCAN", "program": "The DFT code and BoltzTraP2 26.3.1", "known_error": "In our tests on 28 metals, its plasma frequencies missed the measured ones by 13% in the median and were mostly too high, most of all in the magnets Fe and FeSn, at 1.7 and 2.6 times the measured."}, "notes": ["BoltzTraP2 interpolated the bands from 728 irreducible k-points. The sums over the Fermi surface are at 300 K, without spin–orbit coupling. The plasma frequency is Drude's, unscreened. All electrons are taken to have one mean free path λ, which isn't calculated. Correlations that make electrons heavier are left out."], "values": {"plasma_frequency_eV": 4.4, "rms_fermi_velocity_1e5_m_per_s": 5.5, "resistivity_times_mean_free_path_1e-16_ohm_m2": 15.3, "lowest_plasma_frequency_eV": 3.73, "highest_plasma_frequency_eV": 4.7, "resistivity_times_mean_free_path_along_best_axis_1e-16_ohm_m2": 13.7, "resistivity_times_mean_free_path_along_worst_axis_1e-16_ohm_m2": 20.1}, "structure": {"cell": {"a": 5.862, "c": 10.49}, "sites": [["Ni", "4c", 0, 0, 0], ["Ru", "4a", 0, 0, 0.25], ["Ge", "16l", 0.1528, 0.6528, 0.1268]], "relaxed_in": "r²SCAN", "starting_structure": "a calculated one from the Alexandria database"}, "ground_state": {"method": "r²SCAN", "program": "dft", "energy_above_hull_meV_per_atom": 136, "magnetic_order": "none"}, "notes_on_the_results": {"notes": ["The plasma frequency is 4.70 eV in the ab plane and 3.73 along c, with a root mean square of 4.40. On their own k-mesh, these sums have 0.37 states per eV and atom at the Fermi level.", "The resistivity times λ is 13.7 × 10⁻¹⁶ Ω m² in the ab plane and 20.1 along c, with a harmonic mean of 15.3."]}, "run_times": {"this_property": ["r²SCAN single point with band energies (12 atoms, 245 k-points, bands at 50 k-points): 27 s on 4 vCPUs (Intel Xeon).", "r²SCAN single point with band energies, 6 runs (12 atoms, 245 k-points): from 14 s (bands at 114 k-points) to 37 s (bands at 728 k-points) on 16 vCPUs (Intel Xeon), summing to 2.5 min.", "BoltzTraP2, band interpolation and Boltzmann transport, 4 runs (12 atoms, 4 bands): from 4 s (50 irreducible k-points) to 9 s (728 irreducible k-points) on 4 vCPUs (AMD EPYC), summing to 26 s.", "Together these used 44 vCPU-minutes."]}}